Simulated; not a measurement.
{"formula": "Ca2AlTiO5", "space_group": "Cc", "property": "magnetic ordering temperature, exchange couplings and magnons", "method": {"name": "r²SCAN+U (U = 1.4 eV on Ti) fit to collinear orders' energies, with a classical Monte Carlo", "program": "The DFT code and UppASD 6.0.2", "known_error": "On oxides and fluorides with a U it was mostly too low, and came within a quarter of the measured ordering temperature for 7 of 9 in our first test but only 1 of 11 in a second, where it gave 0.1 to 2 times the measured one, and it was far too high for a ferromagnetic iodide."}, "notes": ["These values belong to the calculated collinear order, which may well not be the real one, and another order would have others.", "The couplings are from the energies of collinear orders, with the relaxed crystal held. 14 runs were made, in cells of up to 36 atoms. The k-meshes have 24 to 48 points.", "The Curie–Weiss temperature is much rougher than an ordering temperature, and can have the wrong sign where couplings compete.", "A coupling's neighbours are the number of such pairs that an atom of its first site has, on average.", "With the same couplings, quantum spins S would have mean-field and Curie–Weiss temperatures (S + 1)/S times as large as these classical ones.", "With a U the couplings and magnons may still be too strong. Classical spins order too low, which can hide that in the temperature.", "The remaining notes are on the crystal's structure and ground state.", "r²SCAN+U can choose the wrong magnetic order, or give one to a crystal that really has none.", "A U can give moments to a compound with one d electron that really has none, as it does the metal SrVO₃, and VO₂, whose ions really pair.", "With a U, an order of the d orbitals can distort a crystal far more than it really does."], "caution": "Some of these results are doubtful; see the notes after them.", "values": {"curie_temperature_K": 27, "mean_field_temperature_K": 55, "curie_weiss_temperature_K": 55, "model_keeps_the_order": true, "magnon_bandwidth_meV": 54, "spin_wave_stiffness_meV_Å2": 26, "exchange_stiffness_pJ_per_m": 0.09, "mean_spins_with_what_they_induce_μB": {"Ti": 1.0}, "chief_couplings": [{"pair": "Ti–Ti", "distance_Å": 3.92, "neighbours": 2, "J_meV": 3.39}, {"pair": "Ti–Ti", "distance_Å": 3.94, "neighbours": 2, "J_meV": 3.35}, {"pair": "Ti–Ti", "distance_Å": 5.46, "neighbours": 2, "J_meV": 0.2}, {"pair": "Ti–Ti", "distance_Å": 5.65, "neighbours": 2, "J_meV": 0.17}, {"pair": "Ti–Ti", "distance_Å": 7.23, "neighbours": 2, "J_meV": 0.01}, {"pair": "Ti–Ti", "distance_Å": 7.86, "neighbours": 2, "J_meV": 0.02}]}, "structure": {"cell": {"a": 15.404, "b": 5.653, "c": 5.456, "beta": 110.07}, "sites": [["Ca", "4a", 0, 0.2209, 0], ["Ca", "4a", 0.2263, 0.2754, 0.1593], ["Al", "4a", 0.3606, 0.1781, 0.7855], ["Ti", "4a", 0.1122, 0.2511, 0.5827], ["O", "4a", 0.0934, 0.4577, 0.8444], ["O", "4a", 0.1308, 0.0429, 0.3212], ["O", "4a", 0.2598, 0.332, 0.7597], ["O", "4a", 0.359, 0.0871, 0.4656], ["O", "4a", 0.4654, 0.3267, 0.9189]], "relaxed_in": "r²SCAN+U (U = 1.4 eV on Ti)", "starting_structure": "a calculated one from the Materials Project"}, "ground_state": {"method": "r²SCAN+U", "program": "dft", "energy_above_hull_meV_per_atom": 13, "magnetic_order": "ferromagnetic", "kind_of_order_is_decided_in_this_method": false}, "notes_on_the_results": {"notes": ["They are fitted to E = −Σ J e·e over pairs of unit vectors, so a positive J favours parallel spins. There are 6 couplings, out to 7.9 Å, which take in those of longer bonds. The fit has no separate term for one bond within that reach, at 7.86 Å, so its coupling is either missing or taken in by others. The fit misses the energies by 0.01 meV per spin, where those energies span 14 meV per spin.", "All of one atom's couplings add up to: Ti +14.3 meV.", "In the model this order is stable against every small turn, so no spiral, canting or other order lies lower.", "In one direction its order has next to no stiffness, since its layers or chains are hardly coupled or since couplings cancel, and a lone layer or chain of such spins never quite orders. So the Monte Carlo's figure is only an estimate: the temperature at which the order spreads across the finite sample that was simulated, or across one of its layers. Whether and where the real crystal orders would depend on its anisotropy and on quantum fluctuations, which are left out.", "The magnons are from linear spin-wave theory without anisotropy. Their stiffness is the geometric mean of three principal values that run from 1.3 to 120 meV Å².", "The remaining notes are on the crystal's structure and ground state.", "The crystal's relaxation began in space group Ima2 with 18 atoms in the primitive cell, and didn't keep that symmetry.", "The magnetic order is undecided, since the lowest states are too close to rank with confidence."]}, "run_times": {"this_property": ["r²SCAN+U single point, 13 runs (spin-polarised): from 13 s (18 atoms, 48 k-points) to 36 s (36 atoms, 30 k-points) on 16 vCPUs (AMD EPYC), summing to 5.0 min.", "r²SCAN+U single point (18 atoms, 48 k-points, spin-polarised): 25 s on 4 vCPUs (AMD EPYC).", "UppASD, classical Heisenberg Monte Carlo temperature scan with the model's ground state and spin waves (2 spins and 12 couplings per cell, supercells of some thousands of spins): 39 s on 16 vCPUs (AMD EPYC).", "Together these used 91 vCPU-minutes."]}}